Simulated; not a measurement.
{"formula": "Lu2Ta2O7", "space_group": "Fd-3m", "property": "electric field gradients and quadrupole couplings", "method": {"name": "r²SCAN", "program": "dft", "known_error": "In our tests on 74 crystals, 83 quadrupole couplings of various elements lay typically 10% from the measured ones, and within 25% four times in five, though small ones can be far off."}, "notes": ["The gradients are for atoms at rest. Vzz is the tensor's principal value of largest size. A coupling is the size of eQVzz/h, for the isotope's tabulated quadrupole moment Q (Stone, IAEA, INDC(NDS)-0833, 2021). A site's number counts its element's sites in the structure's order.", "Spin–orbit coupling is left out, which can move the gradients at and beside Lu and Ta. In our tests it moved some heavy elements' by next to nothing, and Bi's in Bi₂Se₃ by over half."], "caution": "Some of these results are doubtful; see the notes after them.", "structure": {"origin_choice": 2, "cell": {"a": 10.145}, "sites": [["Lu", "16c", 0, 0, 0], ["Ta", "16d", 0.5, 0.5, 0.5], ["O", "8a", 0.125, 0.125, 0.125], ["O", "48f", 0.4015, 0.125, 0.125]], "relaxed_in": "r²SCAN", "starting_structure": "a guess, made by putting other elements into another crystal's structure, and relaxing or resizing it with learned potentials"}, "values": {"sites": {"Lu": {"Vzz_1e21_V_per_m2": -23.1, "asymmetry": 0.0, "isotope": "175Lu", "quadrupole_coupling_size_MHz": 1946, "highest_NQR_line_MHz": 417}, "Ta": {"Vzz_1e21_V_per_m2": 25.3, "asymmetry": 0.0, "isotope": "181Ta", "quadrupole_coupling_size_MHz": 1937, "highest_NQR_line_MHz": 415}, "O1": {"Vzz_1e21_V_per_m2": 0.0}, "O2": {"Vzz_1e21_V_per_m2": 0.59, "asymmetry": 0.22, "Vzz_axis": "along ⟨110⟩", "isotope": "17O", "quadrupole_coupling_size_MHz": 0.365, "highest_NQR_line_MHz": 0.108}}}, "ground_state": {"method": "r²SCAN", "program": "dft", "energy_above_hull_meV_per_atom": 126, "magnetic_order": "none"}, "notes_on_the_results": {"notes": ["By Löwdin's projections, O2's p orbital along the axis of Vzz holds 1.64 electrons, and the two across it 1.68 each on average. These counts move charge from anions to cations, so they compare only between sites with like neighbours, and to about 0.03 electron. In our tests an imbalance of under 0.2 electron followed the gradient poorly.", "At Lu and Ta, a coarser mesh of k-points may change the gradient by up to a quarter, or by 0.04 × 10²¹ V/m² where it is small.", "The remaining notes are on the crystal's structure and ground state.", "The ground state's bands, in r²SCAN, touch or overlap only slightly, and that functional can close a real gap."]}, "run_times": {"this_property": ["r²SCAN single point with electric field gradients (22 atoms, 9×9×9 k-mesh): 12 s on 16 vCPUs (AMD EPYC).", "r²SCAN single point with electric field gradients (22 atoms, 7×7×7 k-mesh): 19 s on 4 vCPUs (AMD EPYC).", "r²SCAN single point (22 atoms, 7×7×7 k-mesh): 26 s on 4 vCPUs (AMD EPYC).", "Together these used 6.2 vCPU-minutes."]}}